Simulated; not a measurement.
{"formula": "C28H30MnN4O8", "space_group": "P-1", "property": "orbital make-up of the electronic states", "method": {"name": "r²SCAN+rVV10, with Löwdin's projections of the states", "program": "our DFT code", "known_error": "In our tests on 61 crystals, our DFT code and VASP agreed within 0.05 eV on a centre and 1 point on a share nine times in ten, but another choice of orbitals often changes a share by 10 to 60% of itself, and typically moves a centre by 0.1 eV, or by 0.3 for an early metal's d and 0.7 for a metal's p."}, "notes": ["Our DFT code projects the states on free atoms' orbitals, made orthogonal by Löwdin's method, and our own script averages over energy, so counts and shares are approximate.", "A shell's centre is the mean energy of the middle 80% of its filled states, over all its element's atoms, and its marks are the means around their 10% and 90% points. Its count includes its share of the bonds, so a formally empty shell has one too.", "Energies are from the valence-band top, and states are counted down to −12 eV. A shell may have gaps between its marks, so its centre is a mean and needn't be a level. Weight in a distant band can pull a mark far out, and the centre too.", "The shares of the highest filled and the lowest empty state are means over any states that are degenerate with them. Those within 0.3 eV can differ, since a flatter band nearby can outweigh that state.", "The rest of the states lies in shells that aren't named, such as most elements' outer s, or in no orbital, as between the atoms. Most metals' empty p shells aren't projected on, so their neighbours' counts and shares take in part of that weight.", "The remaining notes are on the crystal's structure and ground state.", "Without a U, the gap in r²SCAN+rVV10 of a compound with moments on an open d shell can be several times too narrow.", "r²SCAN+rVV10 can choose the wrong magnetic order, or give one to a crystal that really has none."], "caution": "Some of these results are doubtful; see the notes after them.", "values": {"filled_shells": {"N 2p": {"electrons_per_atom": 3.7, "centre_eV": -6.37, "lower_mark_eV": -10.9, "upper_mark_eV": -3.0}, "H 1s": {"electrons_per_atom": 0.6, "centre_eV": -7.49, "lower_mark_eV": -10.9, "upper_mark_eV": -4.7}, "Mn 3d": {"electrons_per_atom": 5.2, "centre_eV": -1.82, "lower_mark_eV": -5.0, "upper_mark_eV": -0.2}, "C 2p": {"electrons_per_atom": 2.6, "centre_eV": -6.37, "lower_mark_eV": -10.3, "upper_mark_eV": -2.8}, "O 2p": {"electrons_per_atom": 4.8, "centre_eV": -5.04, "lower_mark_eV": -9.2, "upper_mark_eV": -2.3}}, "shares_within_0.3_eV_of_the_valence_band_top_percent": {"Mn 3d": 62, "O 2p": 16, "N 2p": 8, "C 2p": 5, "H 1s": 1, "the rest": 7}, "shares_within_0.3_eV_of_the_conduction_band_bottom_percent": {"C 2p": 73, "N 2p": 15, "O 2p": 7, "Mn 3d": 1, "the rest": 4}, "shares_of_the_highest_filled_state_percent": {"Mn 3d": 62, "O 2p": 17, "N 2p": 8, "C 2p": 5, "H 1s": 1, "the rest": 7}, "shares_of_the_lowest_empty_state_percent": {"C 2p": 70, "N 2p": 17, "O 2p": 7, "Mn 3d": 2, "the rest": 5}, "other_spins_edge_below_the_valence_band_top_eV": 2.05, "other_spins_edge_above_the_conduction_band_bottom_eV": 0.03, "top_and_bottom_have_opposite_spins": true}, "structure": {"cell": {"a": 7.217, "b": 10.172, "c": 10.338, "alpha": 65.85, "beta": 76.7, "gamma": 70.86}, "sites": [["N", "2i", 0.147, 0.5048, 0.124], ["N", "2i", 0.2128, 0.8388, 0.8985], ["H", "2i", -0.0046, 0.2854, 0.4982], ["H", "2i", -0.0016, 0.8575, 0.7867], ["H", "2i", 0.0139, 0.5535, 0.0835], ["H", "2i", 0.0936, 0.0898, 0.5437], ["H", "2i", 0.1793, 0.2144, 0.3804], ["H", "2i", 0.1867, 0.5569, 0.1758], ["H", "2i", 0.1809, 0.4387, 0.5182], ["H", "2i", 0.213, 0.1923, 0.8148], ["H", "2i", 0.2278, 0.2018, 0.9581], ["H", "2i", 0.2134, 0.6761, 0.6732], ["H", "2i", 0.3056, 0.0209, 0.2685], ["H", "2i", 0.4283, 0.9676, 0.6253], ["H", "2i", 0.4468, 0.8096, 0.9992], ["H", "2i", 0.4487, 0.4481, 0.6245], ["H", "2i", 0.4404, 0.4467, 0.2674], ["Mn", "1a", 0, 0, 0], ["C", "2i", 0.1296, 0.1972, 0.4932], ["C", "2i", 0.1501, 0.802, 0.8086], ["C", "2i", 0.2461, 0.7776, 0.2547], ["C", "2i", 0.2667, 0.3942, 0.084], ["C", "2i", 0.2706, 0.7016, 0.7459], ["C", "2i", 0.2867, 0.2023, 0.5625], ["C", "2i", 0.2932, 0.3373, 0.5648], ["C", "2i", 0.3992, 0.776, 0.928], ["C", "2i", 0.4334, 0.0736, 0.6235], ["C", "2i", 0.4077, 0.7849, 0.3187], ["C", "2i", 0.4163, 0.9201, 0.3181], ["C", "2i", 0.4442, 0.3434, 0.6231], ["C", "2i", 0.4637, 0.6345, 0.7783], ["C", "2i", 0.4698, 0.3277, 0.1284], ["O", "2i", 0.1312, 0.9017, 0.1892], ["O", "2i", 0.2108, 0.1364, 0.9163], ["O", "2i", 0.2126, 0.3452, 0.0099], ["O", "2i", 0.2339, 0.6519, 0.2703]], "relaxed_in": "r²SCAN+rVV10", "starting_structure": "a measured one from the Crystallography Open Database"}, "ground_state": {"method": "r²SCAN+rVV10", "program": "our DFT code", "energy_above_hull_meV_per_atom": 147, "magnetic_order": "ferromagnetic", "kind_of_order_is_decided_in_this_method": false}, "notes_on_the_results": {"notes": ["What a shell has below the lowest energy that is counted, as in the 2s bands of N, O and F, is left out, so its count can be short. That limit may run through a band here, so the marks and centres of N 2p, H 1s and C 2p may depend on it.", "The remaining notes are on the crystal's structure and ground state.", "The magnetic order is undecided, since the lowest states are too close to rank with confidence. The spins lie 7.2 Å or more apart and hardly couple, so they would be paramagnetic at all but the lowest temperatures."]}, "run_times": {"this_property": ["Our DFT code, r²SCAN+rVV10 single point with density of states (71 atoms, 36 k-points, 336-point k-mesh for the density of states, spin-polarised): 10 min on 16 vCPUs (Intel Xeon)."]}}